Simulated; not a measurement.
{"formula": "AuZn", "space_group": "P2/m", "property": "Mössbauer parameters", "of": {"nucleus": "197Au"}, "method": {"name": "r²SCAN", "program": "dft", "known_error": "Those of linear gold(I) were 11 to 38% too small, and those of square-planar gold(III) up to 1.9 mm/s off, most of all where the measured one is near zero."}, "notes": ["Spin–orbit coupling is left out, which can move the gradients at and beside Au. In our tests it moved some heavy elements' by next to nothing, and Bi's in Bi₂Se₃ by over half.", "The remaining notes are on the crystal's structure and ground state.", "A real form can lie above another if it is made at high pressure or temperature. DFT can also misrank two forms, as r²SCAN puts rutile above anatase, and hcp Co above bcc."], "caution": "Some of these results are doubtful; see the notes after them.", "values": {"sites": {"Au1": {"isomer_shift_mm_per_s": null, "quadrupole_splitting_mm_per_s": 0.24, "Vzz_1e21_V_per_m2": 2.25, "asymmetry": 0.32, "Vzz_axis": "at 54° to its shortest bond (to Zn)"}, "Au2": {"isomer_shift_mm_per_s": null, "quadrupole_splitting_mm_per_s": 0.19, "Vzz_1e21_V_per_m2": 1.81, "asymmetry": 0.14, "Vzz_axis": "at 61° to its shortest bond (to Zn)"}}}, "structure": {"cell": {"a": 4.477, "b": 3.128, "c": 7.069, "beta": 108.84}, "sites": [["Au", "1a", 0, 0, 0], ["Au", "2m", 0.3155, 0, 0.6678], ["Zn", "1e", 0.5, 0.5, 0], ["Zn", "2n", 0.1864, 0.5, 0.3343]], "relaxed_in": "r²SCAN", "starting_structure": "a calculated one from the Open Quantum Materials Database"}, "ground_state": {"method": "r²SCAN", "program": "dft", "energy_above_hull_meV_per_atom": 10, "magnetic_order": "none"}, "notes_on_the_results": {"notes": ["The parameters are for atoms at rest. Velocities are for the γ ray of 77.3 keV. The splitting has the sign of eQVzz, for the ground level's tabulated quadrupole moment Q of +547 mb (Stone, IAEA, INDC(NDS)-0833, 2021). A site's number counts its element's sites in the structure's order.", "At Au1 the isomer shift comes out as +1.92 mm/s.", "At Au1, a coarser mesh of k-points changes the quadrupole splitting by 0.02 mm/s.", "At Au2 the isomer shift comes out as +1.96 mm/s.", "At Au2, a coarser mesh of k-points changes the quadrupole splitting by 0.02 mm/s.", "By Löwdin's projections in the DFT code, Au1's d orbitals hold 9.79 electrons, and dxy + dx²−y² − (dxz + dyz)/2 − dz² is 0.00, with z along the axis of Vzz; Au2's d orbitals hold 9.79 electrons, and dxy + dx²−y² − (dxz + dyz)/2 − dz² is 0.00, with z along the axis of Vzz. These counts move charge from anions to cations, so they compare only between sites with like neighbours, and to about 0.03 electron. A positive imbalance makes Vzz more positive, but uneven p orbitals, which aren't counted, often outweigh it.", "The isomer shift is against a source in Pt, from the density at the nucleus by a straight line that is fitted to the measured shifts of 12 sites. It misses those by nearly a fifth of their range, so the shift isn't given as a value.", "The remaining notes are on the crystal's structure and ground state.", "The crystal lies 10 meV per atom above another structure of this formula, one built by analogy with a form of AuBe, in space group P2_13."]}, "run_times": {"this_property": ["r²SCAN single point with electric field gradients (6 atoms, 4,104 k-points): 28 s on 16 vCPUs (Intel Xeon).", "r²SCAN single point with electric field gradients on a coarser k-mesh as a check (6 atoms, 1,950 k-points): 68 s on 4 vCPUs (Intel Xeon).", "r²SCAN single point (6 atoms, 968 k-points): 49 s on 4 vCPUs (Intel Xeon).", "Together these used 15 vCPU-minutes."]}}